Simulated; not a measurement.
{"title": "A matched pair for the selective deposition of Al₂O₃: AlEt₃, with BuSH as the inhibitor, on Mo(110) and on SiO₂", "precursor": "AlEt₃ [triethylaluminium]", "inhibitor": "BuSH [butanethiol]", "co-reactant": "H₂O [water]", "series": ["Selective deposition: AlEt₃ [triethylaluminium], after BuSH [butanethiol], on two surfaces. The first is each member in turn, and the second is amorphous SiO₂ with 4.1 OH per nm²", "Selective deposition: each precursor, after BuSH [butanethiol], on two surfaces. The first is bare Mo(110), and the second is amorphous SiO₂ with 4.1 OH per nm²"], "method": "Plane-wave PAW DFT, on periodic slabs. Learned potentials quenched any glass and proposed the poses and paths, and r²SCAN+rVV10 refined the lowest, so it gives the structures, bond lengths and charges. The other functionals' energies are single points on those structures, with hybrids only where the slab has a gap. A lower pose or path may exist, and only a few sorts of first reaction were searched. On a layer those were up to three sorts at what is left of the surface, and one attack on the inhibitor.", "known_errors": "Such calculations failed our test of whether they predict a measured selectivity. A kinetic rule, which we fixed beforehand, turned their energies into a call of growth on one surface, on the other, or with no selectivity. It was right for 22 of 50 published cases (44%), where always saying “no selectivity” is right for 25. Of the 25 selective cases it got 6 and had 3 backwards, and it called 9 of the other 25 selective. Where all the functionals agreed it was right for 19 of 38. On 24 further cases it got 11, as does that same guess. This tests the slabs, the energies and that rule together, and says nothing of any one energy's accuracy. The simpler comparisons of rates that are given here weren't tested themselves, and neither they nor the methods' agreement should be read as a forecast of whether or where a film grows. Each surface is one small, ideal patch, which is taken to stay as it is. A rate is that of the most reactive site that was found, however scarce, so a face with few such sites can seem as reactive as one with many. Steps, grain boundaries, dirt, later reactions, the precursor's decomposition in the gas and the growth of nuclei are left out, so a ratio of first steps' rates isn't a film's selectivity. This method's transition states missed our check against measurements: r²SCAN+rVV10 put 18 of 19, mostly of small molecules on silicon and metals, lower against the gas than experiments do, and was off by 0.38 eV on average (76% of their mean size, or 3.7 decades in a rate at 250 °C), and rev-vdW-DF2 by 0.30 eV (59%). A second check judged r²SCAN+rVV10's mean errors by pass marks that we fixed beforehand. Its measurements are mostly of small molecules, and its desorptions mostly of weakly bound ones, near 200 K. The 55 free-energy barriers to desorption from metals were 22% off, mostly too high, which passes, but is no better than guessing one value for all (rev-vdW-DF2 was 30% off, mostly too low, and misses). Without Au and Ag r²SCAN+rVV10's error is 32%, which would miss. The 31 on bare oxides and graphite were 18% off, which passes (rev-vdW-DF2 was 29% off, and misses). The 20 prefactors of desorption were 1.5 decades off, mostly too high, which only just passes, but is no better than guessing one value for all. The 16 free-energy barriers to a first reaction on metals were 26% off, mostly too low, which misses (rev-vdW-DF2 was 26% off, mostly too low, and misses). The 14 free-energy barriers to a layer's decomposition on metals were 51% off, mostly too high, which misses, and is no better than guessing one value for all (rev-vdW-DF2 was 50% off, and misses). The worst was four times too high, in a perfect layer that left its fragments no free site, and 3 more layers gave no value. The 10 chances that a precursor reacts at a collision were 4.2 decades off, too high in 8, which misses, and is no better than guessing one value for all (rev-vdW-DF2 was 4.0 decades off, too high in 8, and misses). About half of those references are our estimates from the dose that saturates a face, whereas the calculation is for its best site. The 12 chances that H₂ or CH₄ reacts at a collision with a metal were 1.6 decades off, too high in 12, which passes (rev-vdW-DF2 was 1.0 decades off, too high in 10, and passes). The 43 full layers' densities were 27% off, which misses. On metals the outcome was right for 42 of 43 molecules that react on heating, and 18 of 27 that leave whole, which misses. Another 5 of its slowest cases hadn't ended. No rate was checked for a precursor of Mo, Ru or Hf, on a native oxide, or for any precursor on a layer. The SiO₂ slab isn't in its lowest form. The values here count from the slab as it was prepared, unless they say otherwise.", "definitions": "Energies are electronic ones, in eV, with no zero-point term. A binding energy, a top and a reaction energy count from the surface and the molecule apart, and are negative where they lie lower. A reaction's top is its highest saddle, or what stands in for one, and its products may lie higher still. Its barrier is that top above the whole molecule's bound state, as it's given. No barrier was searched between that state and the gas or a path's start, so the desorption barrier is taken as the binding's size. A reaction's values are those of the site where its path was followed, and its product may lie lower at another. A table of the fastest reaction's rates takes each method's own fastest at each temperature. But on a layer each reaction's way in from the gas was followed too, and gives the top where it's the harder step. A layer's loss counts from the intact layer, with any co-reactant apart. It's that of one of the better-held molecules, so a weaker one may go sooner, and the last ones later. A method that has no value for it is given r²SCAN+rVV10's in the fates. Those and the uptakes are a freshly dosed layer's, before any co-reactant. A star marks what is bound to the surface, and ·H a molecule or ligand that has taken up a hydrogen.", "rates": {"about": "Rates are by transition-state theory, from each named method's energies on r²SCAN+rVV10's structures, with a value for each temperature. The spread is the range of the methods' logarithms. rev-vdW-DF2 and optB88-vdW are close kin, so their agreement shows little. Gases are ideal, with their translation, rigid rotation, symmetry number and spin. Calculated vibrations are r²SCAN+rVV10's harmonic ones, of the whole molecule and of the surface's light atoms that it engages. A small imaginary one counts as real, and any under 50 cm⁻¹ is raised to that. Estimated vibrations come from a rule of ours, which turns a gas's rigid motions into soft vibrations and is fitted to calculated ones, so their prefactors are only typical ones. On 919 calculated states, most of them outside that fit, it misses the free energy's thermal part by 12% on average (about 13-fold in a rate at 280 °C), and by far more with bulky ligands, so it's shifted to match a like calculated state where there is one. For a bulky precursor that is bonded or reacting on an insulator's layer, that shift instead comes from fits of ours to how tightly its structure is held, made on about 4,000 calculated states. With each face left out in turn, they miss those states' thermal part by 5% on average (about threefold in a rate at 250 °C). They're less sure in the most crowded states, and at a top that is no saddle. On a conductor's layer the same fits are used, and are less sure, since they were made on insulators. They're corrected there by half of their mean miss on the clean face, for that precursor or else for others. Every site is taken to cover 0.2 nm², to match the calculated one, to ignore its neighbours and to trap each molecule that strikes it while it's empty. Desorption follows from that by detailed balance. “At once” marks a constant over kT/h, about 10¹³ s⁻¹, where this theory fails and no spread is given. A reaction's rate is how fast an unreacted site is converted for good, if that were its only reaction. A product can fall back until its by-product leaves, or until a further step uses it up, which is assumed to take a second. Only the time that a site spends unreacted is counted, so a rate can exceed that step's. A layer's group that leaves as a molecule counts as lost only once it's in the gas. An H atom that splits off an arriving molecule on a metal is assumed not to return. The rate includes the wait for a molecule, so it can't exceed the collisions, and methods that all reach that limit may still differ on the barrier. Tunnelling, other conformers and a weakly bound molecule's free gliding are left out, so the spread isn't the whole error. These are single steps on an ideal face, and not rates of growth.", "celsius": [150, 250, 350], "pressures_Pa": {"precursor": 10, "inhibitor": 100, "co-reactant": 100}}, "surfaces": {"Mo(110)": {"is": "bare Mo(110)", "work_function_eV": {"r²SCAN+rVV10": 4.74}}, "SiO₂": {"is": "amorphous SiO₂ with 4.1 OH per nm²", "note": "This is one patch of 1.5 nm² of one glass, whose sites differ from each other and from other patches'. It has strained small rings, and hollows about 5 Å deep.", "slab's_band_edges_from_the_vacuum_eV": {"r²SCAN+rVV10": {"highest_filled": -8.15, "lowest_empty": -1.93}, "HSE06-D3(BJ)": {"highest_filled": -9.09, "lowest_empty": -1.75}}}}, "precursor_on_the_clean_surfaces": {"Mo(110)": {"cell": "1.12 nm², 64 atoms before the gas, 3×3 k-points and 510 eV", "whole_molecule": {"held_by": "3 bonds between its Al and the face's Mo and 3 bonds between its C and the face's Mo", "shortest_distances_Å": {"its Al to the face's Mo": 2.69, "its C to the face's Mo": 2.57}, "its_most_stretched_bond": "C–H, by 4%", "binding_energy_eV": {"r²SCAN+rVV10": -2.61, "rev-vdW-DF2": -2.26, "optB88-vdW": -2.19, "spread": "0.42 eV (16%)"}, "vibrations": "calculated", "desorption": {"log10_prefactor_per_second_at_250_C": 19.9, "log10_rate_constant_per_second": {"r²SCAN+rVV10": [-11.4, -5.4, -1.4], "rev-vdW-DF2": [-7.3, -2.1, 1.4], "optB88-vdW": [-6.5, -1.4, 2.0], "spread": [4.9, 4.0, 3.4]}}}, "fastest_reaction_by_r²SCAN+rVV10_at_250_C": {"equation": "AlEt₃ → C₆H₁₄Al* + H*, by C–H scission", "doubts": ["Some of these results are doubtful; see the notes after them."], "sort": "scission of one of its C–H bonds", "lengths_at_its_top_Å": {"C–H, parting": 1.66}, "bader_charge_of_the_gas's_atoms_at_its_end_e": -1.01, "reaction_energy_eV": {"r²SCAN+rVV10": -3.57, "rev-vdW-DF2": -3.16, "optB88-vdW": -2.99, "spread": "0.58 eV (16%)"}, "vibrations": "calculated and estimated", "log10_prefactor_per_second_at_250_C": 13.0, "notes_on_the_results": {"doubts": ["Another proposed path, which might be lower, came to nothing in DFT.", "Its reaction energy is that of a lower form of the product, to which no way was calculated."]}}, "other_reactions": [{"equation": "AlEt₃ → AlEt₂* + Et*", "r²SCAN+rVV10": {"reaction_energy_eV": -3.09}}]}, "SiO₂": {"cell": "1.45 nm², 101 atoms before the gas, 1×1 k-points and 540 eV", "whole_molecule": {"held_by": "1 bond between its Al and the face's O", "shortest_distances_Å": {"its Al to the face's O": 1.97}, "bader_charge_of_the_bound_molecule_e": 0.06, "binding_energy_eV": {"r²SCAN+rVV10": -1.25, "rev-vdW-DF2": -1.03, "optB88-vdW": -1.23, "HSE06-D3(BJ)": -1.24, "ωB97M-V": -1.19, "spread": "0.22 eV (18%)"}, "vibrations": "calculated", "desorption": {"log10_prefactor_per_second_at_250_C": 19.8, "log10_rate_constant_per_second": {"r²SCAN+rVV10": [6.0, 8.6, 10.4], "rev-vdW-DF2": [8.5, 10.7, 12.1], "optB88-vdW": [6.2, 8.8, 10.6], "HSE06-D3(BJ)": [6.1, 8.7, 10.5], "ωB97M-V": [6.7, 9.2, 10.9], "spread": [2.5, 2.1, 1.7]}}}, "fastest_reaction_by_r²SCAN+rVV10_at_250_C": {"equation": "O–H* + AlEt₃ → O–AlEt₂* + C₂H₆", "sort": "exchange of its Et with the face's O–H", "lengths_at_its_top_Å": {"O–H, parting": 1.13, "Al–C, parting": 2.09, "H–C, forming": 1.54, "Al–O, forming": 2.93}, "reaction_energy_with_the_by_product_in_the_gas_eV": {"r²SCAN+rVV10": -2.68, "rev-vdW-DF2": -2.56, "optB88-vdW": -2.77, "HSE06-D3(BJ)": -2.71, "ωB97M-V": -2.66, "spread": "0.21 eV (8%)"}, "the_same_with_the_product_settled_to_a_lower_form_which_the_rates_do_not_use_eV": {"r²SCAN+rVV10": -2.95, "rev-vdW-DF2": -2.71, "optB88-vdW": -2.92, "HSE06-D3(BJ)": -2.88, "ωB97M-V": -2.91, "spread": "0.24 eV (8%)"}, "desorption_barrier_of_the_by_product_eV": {"r²SCAN+rVV10": 0.27, "rev-vdW-DF2": 0.23, "optB88-vdW": 0.3, "HSE06-D3(BJ)": 0.27, "ωB97M-V": 0.26, "spread": "0.07 eV (26%)"}, "vibrations": "calculated", "log10_prefactor_per_second_at_250_C": 13.3}}}, "inhibitor_on_the_clean_surfaces": {"Mo(110)": {"cell": "1.12 nm², 64 atoms before the gas, 3×3 k-points and 510 eV", "whole_molecule": {"held_by": "2 bonds between its S and the face's Mo", "shortest_distances_Å": {"its S to the face's Mo": 2.42}, "bader_charge_of_the_bound_molecule_e": -0.24, "binding_energy_eV": {"r²SCAN+rVV10": -2.05, "rev-vdW-DF2": -1.85, "optB88-vdW": -1.84, "spread": "0.21 eV (10%)"}, "vibrations": "calculated", "desorption": {"log10_prefactor_per_second_at_250_C": 18.1, "log10_rate_constant_per_second": {"r²SCAN+rVV10": [-5.5, -0.9, 2.1], "rev-vdW-DF2": [-3.1, 1.0, 3.7], "optB88-vdW": [-2.9, 1.1, 3.8], "spread": [2.6, 2.0, 1.7]}}}, "fastest_reaction_by_r²SCAN+rVV10_at_250_C": {"equation": "BuSH → SBu* + H*, by S–H scission", "sort": "scission of its S–H bond", "lengths_at_its_top_Å": {"S–H, parting": 1.41}, "bader_charge_of_the_gas's_atoms_at_its_end_e": -1.1, "vibrations": "calculated", "log10_prefactor_per_second_at_250_C": 12.3}, "other_reactions": [{"equation": "BuSH → C₄H₉S* + H*"}, {"equation": "BuSH → C₄H₉S* + H*, by C–H scission"}]}, "SiO₂": {"cell": "1.45 nm², 101 atoms before the gas, 1×1 k-points and 540 eV", "whole_molecule": {"held_by": "2 hydrogen bonds between its S and the face's H", "shortest_distances_Å": {"its S to the face's H": 2.17}, "bader_charge_of_the_bound_molecule_e": 0.09, "binding_energy_eV": {"r²SCAN+rVV10": -0.94, "rev-vdW-DF2": -0.9, "optB88-vdW": -1.14, "HSE06-D3(BJ)": -1.03, "ωB97M-V": -0.94, "spread": "0.24 eV (26%)"}, "vibrations": "calculated", "desorption": {"log10_prefactor_per_second_at_250_C": 17.4, "log10_rate_constant_per_second": {"r²SCAN+rVV10": [7.6, 9.5, 10.8], "rev-vdW-DF2": [8.1, 9.9, 11.1], "optB88-vdW": [5.2, 7.5, 9.1], "HSE06-D3(BJ)": [6.5, 8.6, 10.0], "ωB97M-V": [7.6, 9.5, 10.8], "spread": [2.9, 2.4, 2.0]}}}, "fastest_reaction_by_r²SCAN+rVV10_at_250_C": {"equation": "OH* + BuSH → SBu* + H₂O", "sort": "condensation of its S–H with the face's O–H group", "lengths_at_its_top_Å": {"S–H, parting": 1.68, "Si–O, parting": 1.74, "H–O, forming": 1.16, "Si–S, forming": 2.47}, "desorption_barrier_of_the_by_product_eV": {"r²SCAN+rVV10": 0.2, "rev-vdW-DF2": 0.06, "optB88-vdW": 0.13, "HSE06-D3(BJ)": 0.06, "ωB97M-V": 0.17, "spread": "0.14 eV (70%)"}, "vibrations": "calculated", "log10_prefactor_per_second_at_250_C": 11.9}, "other_reactions": [{"equation": "BuSH → SBu* + H*, by S–H scission, opening one of the face's Si–O bonds", "notes_on_the_results": {"doubts": ["At 250 °C its product mostly falls back.", "A path with a saddle 0.12 eV lower was passed over, for its poorer product or its other stages."]}}]}}, "inhibitor_layers": {"Mo(110)": {"form": "a layer of C₄H₉S from BuSH, held by S–Mo bonds (BuSH → C₄H₉S* + ½ H₂)", "molecules_in_the_cell": 9, "molecules_per_nm2": 5.9, "height_Å": 7.8, "bonds_to_the_face": {"S–Mo": {"for_each_molecule": 3.0, "mean_Å": 2.52}}, "share_of_the_face_hidden_from_above": 1.0, "widest_opening_from_above_Å": 0.0, "widest_opening_with_one_missing_Å": 0.5, "energy_of_adding_the_first_eV": {"r²SCAN+rVV10": -3.02, "rev-vdW-DF2": -2.81, "optB88-vdW": -2.8, "spread": "0.22 eV (7%)"}, "loss_by_heat": {"equation": "C₄H₉S* → C₄H₉* + S*", "doubts": ["Some of these results are doubtful; see the notes after them."], "reaction_energy_eV": {"r²SCAN+rVV10": -0.21, "rev-vdW-DF2": -0.24, "optB88-vdW": -0.14, "spread": "0.10 eV (48%)"}, "vibrations": "calculated and estimated", "notes_on_the_results": {"doubts": ["By r²SCAN+rVV10 at 250 °C its product mostly falls back, so its rate of crossing is an upper limit on its decomposing by this path.", "In C₄H₉S* → C₄H₉* + S* nothing was followed to the gas. Its products were reached by no joined path, and may still lie far above their lowest places. So the molecule may decompose nearly as fast as it crosses that top.", "Its reaction energy is that of a lower form of the product, to which no way was calculated.", "The layer is crowded, in that its weakest molecule gains 0.7 eV less than a lone one in r²SCAN+rVV10. Any one molecule's loss can relieve that, so a fast loss may only thin the layer."]}}, "loss_by_H₂O": {"equation": "C₄H₉S* + H₂O → BuSH + OH*", "doubts": ["Some of these results are doubtful; see the notes after them."], "note": "In r²SCAN+rVV10 its top is crossed far faster than this, and the rate is set by the escape of what leaves.", "reaction_energy_with_the_by_product_adsorbed_eV": {"r²SCAN+rVV10": 0.27, "rev-vdW-DF2": 0.34, "optB88-vdW": 0.27, "spread": "0.07 eV (26%)"}, "reaction_energy_with_the_by_product_in_the_gas_eV": {"r²SCAN+rVV10": 1.65, "rev-vdW-DF2": 1.54, "optB88-vdW": 1.65, "spread": "0.11 eV (7%)"}, "vibrations": "calculated", "log10_rate_per_molecule_per_second": {"r²SCAN+rVV10": [-10.8, -7.2, -4.8], "rev-vdW-DF2": [-9.4, -6.1, -3.9], "optB88-vdW": [-10.8, -7.2, -4.8], "spread": [1.4, 1.1, 0.9]}, "notes_on_the_results": {"doubts": ["A stretch of its way has no located saddle, and a higher one may lie there.", "This is of H₂O's binding. No bound state of the whole molecule was found.", "The layer is crowded, in that its weakest molecule gains 0.7 eV less than a lone one in r²SCAN+rVV10. Any one molecule's loss can relieve that, so a fast loss may only thin the layer."]}}}, "SiO₂": {"form": "a layer of C₄H₉S from BuSH, held by S–Si bonds, in place of some of the face's OH (BuSH + OH* → C₄H₉S* + H₂O)", "molecules_in_the_cell": 5, "molecules_per_nm2": 3.4, "height_Å": 3.5, "bonds_to_the_face": {"S–Si": {"for_each_molecule": 1.0, "mean_Å": 2.11}}, "share_of_the_face_hidden_from_above": 0.94, "widest_opening_from_above_Å": 1.6, "widest_opening_with_one_missing_Å": 2.4, "face's_protons_left_in_the_cell": {"O–H": 1}, "energy_of_adding_the_first_eV": {"r²SCAN+rVV10": 0.24, "rev-vdW-DF2": 0.19, "optB88-vdW": 0.06, "HSE06-D3(BJ)": 0.06, "ωB97M-V": 0.2, "spread": "0.18 eV (75%)"}, "notes_on_the_results": {"doubts": ["By r²SCAN+rVV10 this form wouldn't be taken up in 100 s at 100 Pa and then stay for a second, between 100 and 300 °C, so the layer may not form.", "At 200 °C, with the inhibitor at 100 Pa and what it gives off at 0.1 Pa, this layer's free energy is about 1.7 eV a cell above that of the clean face, by r²SCAN+rVV10 and a lone molecule's thermal terms. So it would fill only with more of the inhibitor, or less of that gas."]}}}, "precursor_on_a_full_layer": {"Mo(110)": {"note": "These take the layer as given, though r²SCAN+rVV10 doesn't show it to stay at 150 or 250 or 350 °C.", "cell": "1.54 nm², with 214 atoms in the slab and its layer, 2×2 k-points and a cutoff of 510 eV", "whole_molecule": {"held_by": "no bond or hydrogen bond, going by distances", "shortest_distances_Å": {"its Al to an inhibitor's H": 2.31}, "height_of_its_Al_above_the_undisturbed_layer's_highest_heavy_atom_Å": 3.0, "bader_charge_of_the_bound_molecule_e": 0.0, "binding_energy_eV": {"r²SCAN+rVV10": -0.56, "rev-vdW-DF2": -0.49, "optB88-vdW": -0.72, "spread": "0.23 eV (41%)"}, "vibrations": "estimated", "desorption": {"log10_rate_constant_per_second": {"r²SCAN+rVV10": [12.2, "at once", "at once"], "rev-vdW-DF2": ["at once", "at once", "at once"], "optB88-vdW": [10.3, 11.7, 12.6]}}}, "other_reactions": [{"equation": "AlEt₃ → AlEt₂* + Et*", "doubts": ["Its way in between the inhibitors wasn't followed all the way from the gas, and may have a higher point.", "Some of these results are doubtful; see the notes after them."], "r²SCAN+rVV10": {"reaction_energy_eV": 1.93}, "notes_on_the_results": {"doubts": ["At 250 °C its product mostly falls back.", "Its saddle wasn't followed down to the reactants and the products.", "The search moved inhibitors by up to 2.2 Å across the face, and the energies include that. No barrier to those moves was calculated, so the layer may block more than this shows."]}}]}, "SiO₂": "It wasn't calculated, since this layer isn't shown to stay at any of these temperatures, by any of the methods."}, "precursor_on_a_layer_with_one_molecule_missing": {"Mo(110)": {"note": "These take the layer as given, though r²SCAN+rVV10 doesn't show it to stay at 150 or 250 or 350 °C.", "cell": "1.54 nm², with 200 atoms in the slab and its layer, 2×2 k-points and a cutoff of 510 eV", "whole_molecule": {"held_by": "no bond or hydrogen bond, going by distances", "shortest_distances_Å": {"its Al to an inhibitor's H": 2.3}, "height_of_its_Al_above_the_undisturbed_layer's_highest_heavy_atom_Å": 2.4, "bader_charge_of_the_bound_molecule_e": 0.01, "binding_energy_eV": {"r²SCAN+rVV10": -0.53, "rev-vdW-DF2": -0.53, "optB88-vdW": -0.79, "spread": "0.26 eV (49%)"}, "vibrations": "estimated", "desorption": {"log10_rate_constant_per_second": {"r²SCAN+rVV10": [12.6, "at once", "at once"], "rev-vdW-DF2": [12.5, "at once", "at once"], "optB88-vdW": [9.4, 11.0, 12.0], "spread": [3.2, null, null]}}}, "fastest_reaction_by_r²SCAN+rVV10_at_250_C": {"equation": "AlEt₃ → C₆H₁₄Al* + H*, by C–H scission", "doubts": ["Some of these results are doubtful; see the notes after them."], "sort": "scission of one of its C–H bonds", "lengths_at_its_top_Å": {"C–H, parting": 1.56}, "reaction_energy_eV": {"r²SCAN+rVV10": 0.64, "rev-vdW-DF2": 0.87, "optB88-vdW": 0.97, "spread": "0.33 eV (52%)"}, "vibrations": "estimated", "log10_prefactor_per_second_at_250_C": 7.4, "notes_on_the_results": {"doubts": ["By r²SCAN+rVV10 at 250 °C its H could return within a second, so its rate holds only if that H is carried off.", "Its saddle wasn't followed down to the reactants and the products.", "The search moved inhibitors by up to 2.0 Å across the face, and the energies include that. No barrier to those moves was calculated, so the layer may block more than this shows."]}}}, "SiO₂": "It wasn't calculated, since this layer isn't shown to stay at any of these temperatures, by any of the methods."}, "comparison": {"about": "These are calculated steps on ideal slabs, and no forecast of whether or where a film grows, even where the methods agree. A rule that we built on such steps called 22 of 50 published cases of selective deposition rightly (44%), where always saying “no selectivity” gets 25. What follows comes from the same states as the rates above. The precursor's uptake is how often an empty site gains it for at least a second. Where the bound molecule stays that long, every collision is assumed to count, less any that a calculated saddle before that state turns back. Otherwise it's the collisions times the chance of its likeliest reaction that leaves its central atom there. It has a range where a product can fall back or carry that atom off, or where the whole molecule, if it ignored its neighbours, would fill most sites but leaves within a second, as the further step that uses that state up takes a second or no time. Where r²SCAN+rVV10 has a by-product leave within that second, its calculated exit is the further step, and gives no range. By our own criterion the inhibitor stays where a lone molecule takes the layer's form within 100 s at 100 Pa, and then can't return to the gas within a second. A form that loses an H to a metal, or an acidic one to a bare metallic nitride's N or a metal's adsorbed O (whose hop to the metal is assumed), stays instead unless it's over 0.2 eV uphill in free energy, with that H adsorbed or gone as H₂ at 0.1 Pa, and always where we lack the H's energy. The layer is then taken to be complete, unless heat removes one of its molecules, or takes one over the top of a scission on a metal (other than a β hydrogen's), within a second, which may only thin it, and the precursor then has no rate. Nor has it where a form that wouldn't last crosses such a top, or loses one of two fragments other than H, sooner than it returns to the gas. Otherwise, where no form stays the surface is taken to be clean, though a few molecules may still break there, and where only another form does, whose layer wasn't calculated, the precursor has no rate. A layer is full by our own cut-off on what a further molecule gains, and a missing molecule's site is as it was before the inhibitor came. Further bonds, cross-links and reactions of a molecule's leftover ligands are left out, and only a few sorts of loss were searched. A form that has given off a by-product is assumed not to return, though on a hydroxylated oxide it might, by taking a neighbouring OH's proton.", "the_inhibitor's_fate": {"Mo(110)": {"r²SCAN+rVV10": ["thins or decomposes", "thins or decomposes", "thins or decomposes"], "rev-vdW-DF2": ["thins or decomposes", "thins or decomposes", "thins or decomposes"], "optB88-vdW": ["thins or decomposes", "thins or decomposes", "thins or decomposes"]}, "SiO₂": {"r²SCAN+rVV10": ["reacts too slowly to stay", "reacts too slowly to stay", "reacts too slowly to stay"], "rev-vdW-DF2": ["reacts too slowly to stay", "reacts too slowly to stay", "reacts too slowly to stay"], "optB88-vdW": ["reacts too slowly to stay", "reacts too slowly to stay", "reacts too slowly to stay"], "HSE06-D3(BJ)": ["reacts too slowly to stay", "reacts too slowly to stay", "reacts too slowly to stay"], "ωB97M-V": ["reacts too slowly to stay", "reacts too slowly to stay", "reacts too slowly to stay"]}}, "log10_of_the_precursor's_uptake_on_Mo(110)_over_that_on_SiO₂": {"without the inhibitor": {"r²SCAN+rVV10": [0.0, 0.0, 0.0], "rev-vdW-DF2": [0.0, 0.0, 0.1], "optB88-vdW": [0.0, 0.0, 0.0], "spread": [0.0, 0.0, 0.1]}}, "at_250_C": {"without the inhibitor": "By r²SCAN+rVV10, on Mo(110) the precursor binds by 2.6 eV and stays, and is assumed to be taken up at every collision, which is an upper limit, as any barrier on its way in is left out. On SiO₂ the precursor is taken up by reacting (O–H* + AlEt₃ → O–AlEt₂* + C₂H₆), at about 10^4 s⁻¹. Its calculated uptake is within tenfold on the two by all 3 methods. It's over 1 s⁻¹ on both by all 3 methods."}}, "run_times": {"about": "Measured hours of all the calculations that this pair draws on, most of which other records share. A card is a GPU.", "programs": ["dft", "dft", "PET-MAD-S 1.6.0", "dft-python", "simple-dftd3 1.7"], "r²SCAN+rVV10": {"core_hours": 1673.81}, "rev-vdW-DF2": {"core_hours": 289.3}, "optB88-vdW": {"core_hours": 300.22}, "HSE06-D3(BJ)": {"core_hours": 8.21, "card_hours": 0.09}, "ωB97M-V": {"core_hours": 36.06, "card_hours": 0.15}, "searches, and other runs": {"core_hours": 748.6, "card_hours": 0.26}}}